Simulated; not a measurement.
{"formula": "InAl3P4", "space_group": "P-43m", "property": "a dopant's or impurity's charge states, levels and formation energy", "of": {"defect": "B on P's site"}, "series": ["Guests on P's site in InAl3P4 (P-43m)", "B on P's site in different crystals"], "results": {"r²SCAN": {"method": {"name": "r²SCAN supercell at one k-point, searched from several starting structures in PBEsol, corrected for its size, and set against HSE06's band edges, with the energies of the states that are stable or nearly so from a larger supercell of 96 atoms", "program": "VASP 6.6.1 for the supercells and the alignment of the band edges, and our DFT code for the host's permittivities, gap in HSE06 and competing phases, with our own scripts for the search, the relaxations and the size correction", "known_error": "As it's run here, against 16 measured levels of s and p elements on a site (12 in Si or Ge), this method was 0.09 eV off on average, or 7% of the gap (34% at worst), where guessing mid-gap is 31% off. That passed our mark. It gave no value for 2 more. The tests of the method as it's run here weren't blind: the calculation, and our rules for which values count, were refined after results on those cases had been seen, though nothing was fitted to them. Formation energies were checked only for 8 interstitial 3d metals in Si, and were 0.43 eV (16%) from measured ones on average, and mostly too low.", "formation_energies": "They are VASP's, all lowered by 0.01 eV, which is our DFT code's difference from it on single points at a charge of −1, each with its own elements. That is because VASP's PAW files here are lighter."}, "values": {"host_band_gap_in_HSE06_eV": 2.4, "stable_charges": [1, 0, -1, -2], "transition_levels": [{"charges": "+1/0", "above_valence_band_eV": 0.16, "below_conduction_band_eV": 2.25}, {"charges": "0/-1", "above_valence_band_eV": 0.71, "below_conduction_band_eV": 1.7}, {"charges": "-1/-2", "above_valence_band_eV": 1.27, "below_conduction_band_eV": 1.14}], "formation_energy_with_fermi_level_at_valence_band_top_eV": {"+4": 3.94, "+3": 3.98, "+2": 3.94, "+1": 3.55, "0": 3.7, "-1": 4.41, "-2": 5.68}, "formation_energy_with_fermi_level_in_mid_gap_eV": 3.21, "growth_for_these_energies": {"favours_the_defect": "most", "chemical_potentials_from_elements_at_0_K_eV": {"B": -0.25, "P": -0.76}, "in_equilibrium_with": ["the phases into which the crystal would decompose, in its place", "elemental In", "solid B₆P from the Materials Project", "solid InP from the Materials Project"]}, "unpaired_electrons": {"+1": 3, "0": null, "-1": 1, "-2": 0}, "capture_of_a_carrier": {"charge_before": -2, "captures": "hole", "zero_phonon_line_eV": 1.27, "relaxation_energy_eV": 0.27, "mean_phonon_energy_meV": 42, "huang_rhys_factor": 6.5, "classical_barrier_to_nonradiative_capture_eV": 0.9, "emission_peak_if_radiative_eV": 0.99, "emission_width_at_300_K_eV": 0.31}}, "bader_charges": {"method": "Bader's partition of r²SCAN's density in our DFT code, on VASP's structures and spins, in units of e. They are usually much smaller than formal charges.", "by_the_cell's_charge": {"+1": {"guest": -1.5, "atom_that_it_replaces": -1.89, "nearest_neighbours": [{"element": "In", "count": 1, "mean_charge": 0.89, "in_the_perfect_crystal": 0.95}, {"element": "Al", "count": 3, "mean_charge": 2.13, "in_the_perfect_crystal": 2.2}]}, "0": {"guest": -1.9, "atom_that_it_replaces": -1.89, "nearest_neighbours": [{"element": "In", "count": 1, "mean_charge": 0.89, "in_the_perfect_crystal": 0.95}, {"element": "Al", "count": 3, "mean_charge": 2.13, "in_the_perfect_crystal": 2.2}]}, "−1": {"guest": -2.25, "atom_that_it_replaces": -1.89, "nearest_neighbours": [{"element": "In", "count": 1, "mean_charge": 0.88, "in_the_perfect_crystal": 0.95}, {"element": "Al", "count": 3, "mean_charge": 2.13, "in_the_perfect_crystal": 2.2}]}, "−2": {"guest": -2.47, "atom_that_it_replaces": -1.89, "nearest_neighbours": [{"element": "In", "count": 1, "mean_charge": 0.79, "in_the_perfect_crystal": 0.95}, {"element": "Al", "count": 3, "mean_charge": 2.12, "in_the_perfect_crystal": 2.2}]}}}, "second_code": {"method": "Our DFT code repeated the stable states in r²SCAN as single points on VASP's structures and spins, with its own PAW files and its own energies of the elements. It then searched each for a lower electronic state, with the spin free and the atoms held. The structures, the band edges, any change in a larger supercell and any hydrogen-like estimate are taken from the first calculation, so those aren't checked.", "levels_above_valence_band": {"(+1/0)": {"VASP_eV": 0.16, "dft_eV": 0.16, "difference_as_percent_of_the_gap": 0.2}, "(0/−1)": {"VASP_eV": 0.71, "dft_eV": 0.7, "difference_as_percent_of_the_gap": -0.3}, "(−1/−2)": {"VASP_eV": 1.27, "dft_eV": 1.24, "difference_as_percent_of_the_gap": -1.0}}, "formation_energy_from_the_elements_in_mid_gap": {"VASP_eV": 3.73, "dft_eV": 3.71, "difference_as_percent": -0.4}, "search_by_charge": {"+1": "It found no state more than 0.05 eV lower.", "0": "It found no state more than 0.05 eV lower.", "−1": "It found no state more than 0.05 eV lower.", "−2": "It found no state more than 0.05 eV lower."}}, "g0w0": {"method": "Our DFT code ran G₀W₀ from r²SCAN, without spin–orbit coupling, on the host's own cell, with a k-mesh of 3×3×3, and on the defect's closed shells, with the supercell's 48 sites and one k-point. A closed shell's quasiparticle gives the level with the atoms held, and our own code corrects that for the cell's size, taking its charge as a point. VASP's energy of the relaxation that follows is added where an electron leaves, and subtracted where one arrives. A level that takes several electrons at once is the mean of its steps. These levels weren't converged in the cell's size or checked against measurements, and a d or f level can depend strongly on the functional from which G₀W₀ starts.", "host's_gap_eV": 2.68, "levels": {"(−1/−2)": {"r²SCAN's_level_as_percent_of_HSE06's_gap": 53, "G₀W₀'s_level_above_its_valence_band_eV": 1.33, "as_percent_of_its_gap": 50, "steps": [{"from_charge": -2, "to_charge": -1, "G₀W₀'s_level_with_the_atoms_held_eV": 1.06, "r²SCAN's_relaxation_energy_eV": 0.27, "change_in_a_larger_supercell_eV": -0.01}]}}}}, "HSE06": {"method": {"name": "HSE06 supercell at one k-point, with the atoms relaxed from where r²SCAN left them after a search in PBEsol, and corrected for its size, with r²SCAN's changes of energy in a larger supercell of 96 atoms", "program": "Our DFT code, after the semilocal runs in VASP 6.6.1, with our own scripts for the search, the relaxations and the size correction", "known_error": "As it's run here, against 18 measured levels of s and p elements on a site (13 in Si or Ge), this method was 0.08 eV off on average, or 9% of the gap (36% at worst), and mostly too high, where guessing mid-gap is 32% off. That passed our mark. The tests of the method as it's run here weren't blind: the calculation, and our rules for which values count, were refined after results on those cases had been seen, though nothing was fitted to them."}, "values": {"host_band_gap_eV": 2.4, "stable_charges": [1, 0, -1, -2], "transition_levels": [{"charges": "+1/0", "above_valence_band_eV": 0.06, "below_conduction_band_eV": 2.34}, {"charges": "0/-1", "above_valence_band_eV": 0.61, "below_conduction_band_eV": 1.79}, {"charges": "-1/-2", "above_valence_band_eV": 1.16, "below_conduction_band_eV": 1.24}], "capture_of_a_carrier": {"charge_before": -1, "captures": "electron", "zero_phonon_line_eV": 1.24, "relaxation_energy_eV": 0.3, "mean_phonon_energy_meV": 42, "huang_rhys_factor": 7.3, "classical_barrier_to_nonradiative_capture_eV": 0.73, "emission_peak_if_radiative_eV": 0.94, "emission_width_at_300_K_eV": 0.32}}}, "DD-RSH-CAM": {"method": {"name": "DD-RSH-CAM supercell at one k-point, with the atoms relaxed from where r²SCAN left them after a search in PBEsol, and corrected for its size, with r²SCAN's changes of energy in a larger supercell of 96 atoms", "program": "Our DFT code, after the semilocal runs in VASP 6.6.1, with our own scripts for the search, the relaxations and the size correction", "known_error": "As it's run here, against 16 measured levels of s and p elements on a site (13 in Si or Ge), this method was 0.10 eV off on average, or 10% of the gap (42% at worst), and mostly too high, where guessing mid-gap is 31% off. That passed our mark. It gave no value for 2 more. The tests of the method as it's run here weren't blind: the calculation, and our rules for which values count, were refined after results on those cases had been seen, though nothing was fitted to them."}, "values": {"host_band_gap_eV": 2.55, "stable_charges": [4, 1, 0, -1, -2], "further_charges_may_be_stable": true, "transition_levels": [{"charges": "+4/+1", "above_valence_band_eV": 0.06, "below_conduction_band_eV": 2.49}, {"charges": "+1/0", "above_valence_band_eV": 0.17, "below_conduction_band_eV": 2.38}, {"charges": "0/-1", "above_valence_band_eV": 0.72, "below_conduction_band_eV": 1.83}, {"charges": "-1/-2", "above_valence_band_eV": 1.28, "below_conduction_band_eV": 1.26}], "capture_of_a_carrier": {"charge_before": -2, "captures": "hole", "zero_phonon_line_eV": 1.28, "relaxation_energy_eV": 0.28, "mean_phonon_energy_meV": 44, "huang_rhys_factor": 6.3, "classical_barrier_to_nonradiative_capture_eV": 0.91, "emission_peak_if_radiative_eV": 1.01, "emission_width_at_300_K_eV": 0.31}}}}, "agreement": "The functionals r²SCAN, HSE06 and DD-RSH-CAM agree that this defect can turn positive (a donor level) or negative (an acceptor level), but not on its charges: in r²SCAN and HSE06 it is stable at a charge of +1, 0, −1 and −2; in DD-RSH-CAM at +4, +1, 0, −1 and −2. A level counts here however deep it is, and needn't dope the crystal. Further charges may be stable in DD-RSH-CAM. Of the levels that can be compared, (+1/0) differs most: r²SCAN, HSE06 and DD-RSH-CAM put it 7%, 2% and 7% of the way up their gaps, and differ by 5% of the gap. These results aren't independent: the hybrids start from r²SCAN's structures and spins, or from each other's, and try no other charge, and r²SCAN takes HSE06's band edges.", "formation_energy_from_the_elements_in_mid_gap": {"about": "The guest comes from its element at 0 K, and any atom that it replaces returns to its own, so no compound limits their chemical potentials. The Fermi level is in the middle of HSE06's gap, and each method has its own lowest charge there. The elements have r²SCAN's structures and magnetic orders in each method, but for weak moments and moves worth under 0.05 eV, and any change that r²SCAN found in a larger supercell is added in each. Unless it's noted otherwise, the r²SCAN and rev-vdW-DF2 values are VASP's, shifted by our DFT code's difference from it on single points in r²SCAN. The HSE06 value comes from the same code and supercells as its levels, with no dispersion forces. The rev-vdW-DF2 value comes from single points in VASP on r²SCAN's structures and spins, at each charge within 0.5 eV of the lowest in r²SCAN. HSE06's and rev-vdW-DF2's formation energies haven't been checked against measurements. The charge in mid-gap is −1 in r²SCAN, −2 in HSE06, −2 in rev-vdW-DF2.", "r²SCAN": {"program": "VASP, shifted towards our DFT code", "charge": -1, "energy_eV": 3.71}, "HSE06": {"program": "our DFT code", "charge": -2, "energy_eV": 3.79, "by_charge_with_fermi_level_at_valence_band_top_eV": {"+1": 4.36, "0": 4.42, "−1": 5.03, "−2": 6.19}}, "rev-vdW-DF2": {"program": "VASP, shifted towards our DFT code", "charge": -2, "energy_eV": 3.29}, "agreement": {"on_the_sign": "they agree", "spread_eV": 0.5, "spread_as_percent_of_the_mean_size": 14}}, "explaining_quantities": {"about": "These are for the first supercell, and the charges that came out stable, except those whose energy is only an estimate. Each functional relaxes from the last one's structure, and stops once it's predicted to gain under 8 meV more (16 in r²SCAN, after its first step), so distances may be a few hundredths of an Å off its own minimum, or still the last one's. One k-point can split bonds that should be equal, by as much as 6% for a soft centre in a narrow gap, and so a splitting of that size doesn't show a real distortion. A guest's move off its site may be false too. Orbitals are Kohn–Sham ones at the supercell's one k-point, which misses the band edges, and count from that functional's own valence-band top with no correction for the cell's charge, so they aren't transition levels. The nearest atoms needn't all be bonded.", "host_band_edges_on_r²SCAN's_structure_with_the_mean_potentials_aligned": {"r²SCAN": {"valence_band_top_eV": 0.0, "conduction_band_bottom_eV": 2.06}, "HSE06": {"valence_band_top_eV": -0.28, "conduction_band_bottom_eV": 2.12}}, "host_static_permittivity_in_r²SCAN_principal_values": [10.2, 10.2, 10.2], "r²SCAN": {"moments_and_shares": "within VASP's atomic spheres", "nearest_atoms_of_the_replaced_atom_Å": {"Al": [2.38, 2.38, 2.38], "In": [2.52]}, "by_charge": {"+1": {"nearest_atoms_Å": {"Al": [2.31, 2.32, 2.33], "In": [2.45]}, "guest_off_its_site_Å": 0.05, "largest_move_of_a_host_atom_Å": 0.12, "the_cell's_moment_μB": 3, "moment_on_the_guest_μB": 0.65, "highest_filled_orbital": {"eV": -0.38, "percent_on_the_guest": 13}, "lowest_empty_orbital": {"eV": 0.2, "percent_on_the_guest": 33}}, "0": {"is_settled": false, "nearest_atoms_Å": {"Al": [2.17, 2.2, 2.24], "In": [2.39]}, "guest_off_its_site_Å": 0.07, "largest_move_of_a_host_atom_Å": 0.21, "the_cell's_moment_μB": 2, "moment_on_the_guest_μB": 0.44, "highest_filled_orbital": {"eV": -0.19, "percent_on_the_guest": 20}, "lowest_empty_orbital": {"eV": 0.47, "percent_on_the_guest": 34}}, "-1": {"nearest_atoms_Å": {"Al": [2.12, 2.12, 2.15], "In": [2.35]}, "guest_off_its_site_Å": 0.09, "largest_move_of_a_host_atom_Å": 0.27, "the_cell's_moment_μB": 1, "moment_on_the_guest_μB": 0.2, "highest_filled_orbital": {"eV": 0.11, "percent_on_the_guest": 30}, "lowest_empty_orbital": {"eV": 0.81, "percent_on_the_guest": 26}}, "-2": {"no_atom_moved_in_this_functional": true, "nearest_atoms_Å": {"Al": [2.08, 2.08, 2.08], "In": [2.22]}, "guest_off_its_site_Å": 0.02, "largest_move_of_a_host_atom_Å": 0.33, "the_cell's_moment_μB": 0, "highest_filled_orbital": {"eV": 0.4, "percent_on_the_guest": 26}, "lowest_empty_orbital": {"eV": 2.57, "percent_on_the_guest": 0}}}}, "HSE06": {"moments_and_shares": "Hirshfeld's and Voronoi's, in our DFT code", "nearest_atoms_of_the_replaced_atom_Å": {"Al": [2.38, 2.38, 2.38], "In": [2.52]}, "by_charge": {"+1": {"nearest_atoms_Å": {"Al": [2.33, 2.33, 2.34], "In": [2.45]}, "guest_off_its_site_Å": 0.05, "largest_move_of_a_host_atom_Å": 0.12, "the_cell's_moment_μB": 3, "moment_on_the_guest_μB": 1.12, "highest_filled_orbital": {"eV": -0.43, "percent_on_the_guest": 11}, "lowest_empty_orbital": {"eV": 0.62, "percent_on_the_guest": 34}}, "0": {"nearest_atoms_Å": {"Al": [2.18, 2.22, 2.25], "In": [2.4]}, "guest_off_its_site_Å": 0.07, "largest_move_of_a_host_atom_Å": 0.21, "the_cell's_moment_μB": 2, "moment_on_the_guest_μB": 0.71, "highest_filled_orbital": {"eV": -0.23, "percent_on_the_guest": 19}, "lowest_empty_orbital": {"eV": 0.89, "percent_on_the_guest": 34}}, "-1": {"nearest_atoms_Å": {"Al": [2.12, 2.12, 2.16], "In": [2.35]}, "guest_off_its_site_Å": 0.1, "largest_move_of_a_host_atom_Å": 0.28, "the_cell's_moment_μB": 1, "moment_on_the_guest_μB": 0.32, "highest_filled_orbital": {"eV": 0.04, "percent_on_the_guest": 27}, "lowest_empty_orbital": {"eV": 1.17, "percent_on_the_guest": 30}}, "-2": {"nearest_atoms_Å": {"Al": [2.08, 2.08, 2.08], "In": [2.22]}, "guest_off_its_site_Å": 0.03, "largest_move_of_a_host_atom_Å": 0.33, "the_cell's_moment_μB": 0, "highest_filled_orbital": {"eV": 0.37, "percent_on_the_guest": 28}, "lowest_empty_orbital": {"eV": 2.93, "percent_on_the_guest": 1}}}}, "DD-RSH-CAM": {"moments_and_shares": "Hirshfeld's and Voronoi's, in our DFT code", "nearest_atoms_of_the_replaced_atom_Å": {"Al": [2.38, 2.38, 2.38], "In": [2.52]}, "by_charge": {"+4": {"nearest_atoms_Å": {"P": [2.04, 2.16, 2.21], "Al": [2.24]}, "guest_off_its_site_Å": 2.04, "largest_move_of_a_host_atom_Å": 0.64, "the_cell's_moment_μB": 0, "highest_filled_orbital": {"eV": -0.37, "percent_on_the_guest": 20}, "lowest_empty_orbital": {"eV": 1.86, "percent_on_the_guest": 10}}, "+1": {"nearest_atoms_Å": {"Al": [2.32, 2.33, 2.34], "In": [2.46]}, "guest_off_its_site_Å": 0.06, "largest_move_of_a_host_atom_Å": 0.12, "the_cell's_moment_μB": 3, "moment_on_the_guest_μB": 1.11, "highest_filled_orbital": {"eV": -0.42, "percent_on_the_guest": 13}, "lowest_empty_orbital": {"eV": 0.8, "percent_on_the_guest": 34}}, "0": {"nearest_atoms_Å": {"Al": [2.18, 2.21, 2.25], "In": [2.41]}, "guest_off_its_site_Å": 0.08, "largest_move_of_a_host_atom_Å": 0.2, "the_cell's_moment_μB": 2, "moment_on_the_guest_μB": 0.71, "highest_filled_orbital": {"eV": -0.21, "percent_on_the_guest": 19}, "lowest_empty_orbital": {"eV": 1.07, "percent_on_the_guest": 34}}, "-1": {"nearest_atoms_Å": {"Al": [2.12, 2.12, 2.15], "In": [2.36]}, "guest_off_its_site_Å": 0.1, "largest_move_of_a_host_atom_Å": 0.27, "the_cell's_moment_μB": 1, "moment_on_the_guest_μB": 0.32, "highest_filled_orbital": {"eV": 0.05, "percent_on_the_guest": 27}, "lowest_empty_orbital": {"eV": 1.38, "percent_on_the_guest": 30}}, "-2": {"nearest_atoms_Å": {"Al": [2.08, 2.08, 2.08], "In": [2.23]}, "guest_off_its_site_Å": 0.03, "largest_move_of_a_host_atom_Å": 0.33, "the_cell's_moment_μB": 0, "highest_filled_orbital": {"eV": 0.4, "percent_on_the_guest": 29}, "lowest_empty_orbital": {"eV": 3.09, "percent_on_the_guest": 1}}}}}, "structure": {"host": {"relaxed_in": "r²SCAN", "relaxed_by": "our DFT code", "cell": {"a": 5.579}, "sites": [["In", "1a", 0, 0, 0], ["Al", "3c", 0, 0.5, 0.5], ["P", "4e", 0.261, 0.261, 0.261]], "starting_structure": "an ordered model of a disordered alloy, made by putting other elements into a structure from the Materials Project or the Crystallography Open Database and relaxing it with the learned potential PET-OMat"}, "defect_in_r²SCAN": {"supercell_vectors_Å": [[-5.579, -5.579, 5.579], [-5.579, 5.579, 5.579], [-5.579, 0.0, -11.159]], "the_16_nearest_atoms_from_the_guest_by_charge_Å": {"+1": [["Al", 1.28, -1.45, 1.26], ["Al", -1.47, 1.27, 1.27], ["Al", 1.28, 1.27, -1.47], ["In", -1.41, -1.42, -1.42], ["P", -0.01, 2.61, 2.6], ["P", 2.61, 2.61, -0.02], ["P", 2.62, -0.02, 2.61], ["P", -0.03, -2.92, 2.62], ["P", -0.03, 2.62, -2.93], ["P", -2.93, 2.62, -0.03], ["P", 2.63, -2.92, -0.05], ["P", -2.93, -0.04, 2.64], ["P", 2.63, -0.03, -2.94], ["P", -2.91, -0.03, -2.92], ["P", -2.92, -2.92, -0.02], ["P", -0.03, -2.92, -2.93]], "0, not settled": [["Al", -1.45, 1.12, 1.17], ["Al", 1.31, 1.1, -1.38], ["Al", 1.31, -1.41, 1.14], ["In", -1.41, -1.38, -1.35], ["P", -0.01, 2.54, 2.56], ["P", 2.66, 2.57, -0.04], ["P", 2.65, -0.05, 2.6], ["P", 0.0, 2.52, -2.88], ["P", 0.01, -2.91, 2.55], ["P", -2.93, 2.58, -0.03], ["P", -2.93, -0.07, 2.63], ["P", 2.66, -2.96, -0.06], ["P", 2.67, -0.08, -2.95], ["P", -0.02, -2.91, -2.89], ["P", -2.91, -0.05, -2.92], ["P", -2.91, -2.95, -0.02]], "-1": [["Al", 1.13, -1.37, 1.15], ["Al", 1.14, 1.16, -1.37], ["Al", -1.46, 1.12, 1.11], ["In", -1.44, -1.31, -1.3], ["P", -0.09, 2.57, 2.56], ["P", 2.57, -0.04, 2.6], ["P", 2.58, 2.62, -0.06], ["P", 2.57, -2.94, -0.04], ["P", 2.58, -0.03, -2.93], ["P", -0.05, -2.93, 2.6], ["P", -0.07, 2.6, -2.92], ["P", -2.98, -0.03, 2.62], ["P", -2.99, 2.62, -0.03], ["P", -0.09, -2.88, -2.88], ["P", -2.97, -2.91, -0.02], ["P", -2.98, -0.03, -2.91]], "-2": [["Al", 1.15, -1.29, 1.15], ["Al", -1.28, 1.16, 1.15], ["Al", 1.15, 1.16, -1.29], ["In", -1.27, -1.28, -1.28], ["P", 2.63, -0.03, 2.63], ["P", 2.63, 2.65, -0.03], ["P", -0.04, 2.65, 2.64], ["P", 2.61, -2.9, 0.01], ["P", 2.61, 0.02, -2.9], ["P", -2.9, 0.02, 2.61], ["P", 0.0, -2.9, 2.61], ["P", -2.9, 2.62, 0.02], ["P", 0.02, 2.62, -2.9], ["P", -2.89, -2.9, -0.05], ["P", -2.9, -0.05, -2.9], ["P", -0.05, -2.9, -2.9]]}}}, "notes": {"on all the methods": ["Charges from +4 to −2 were calculated, in a supercell of 48 atoms whose images lie 9.7 Å apart. There, at one mean-value k-point, away from Γ, VASP relaxed 104 defect structures with PBEsol, and then, with r²SCAN, the best at each charge that the defect held. A relaxation stops, often at its first step in the second functional, once it is predicted to gain under 4 meV more in the first or 8 meV in the second (16 after its first step), and that gain is counted. One that runs out of steps may have up to 50 meV left. The size correction (after Kumagai and Oba) uses a static permittivity of 10.2. Of the structures in PBEsol, 52 began from random distortions, at charges of +4, +3, +2, +1, 0, −1 and −2, and four of these came to no usable end. Where PBEsol left other forms near the best there, the lowest few were relaxed in r²SCAN too. Last, five in PBEsol began from the best structure of a nearby charge. That stage, with its finds carried to nearby charges, lowered the first supercell's own state by 0.36 eV at +3 and 0.16 eV at +2.", "Only the nearest neighbours are listed, so longer bonds may be left out.", "Every value leaves out spin–orbit coupling, which in r²SCAN narrows the host's gap by 0.04 eV (2%).", "The host was relaxed with its symmetry kept. On a coarser k-mesh that both codes took, VASP's gap with the supercell's PAW files differs from our DFT code's in HSE06 by +0.001 eV (+0.1%), and in DD-RSH-CAM by +0.004 eV (+0.1%).", "DD-RSH-CAM's share of exact exchange comes from the electronic permittivity in r²SCAN, and wasn't made self-consistent. Fitted to the screening in the random-phase approximation on r²SCAN's bands, its inverse range is 1.23 Å⁻¹.", "The search can still miss a lower structure. In 91 settled defects of a random sample, twelve further random starting structures at each charge that they held lowered the least energy at some Fermi level by over 0.1 eV in 11, in r²SCAN's first supercell. The median of those falls was 0.4 eV (17% of the gap), and the largest 1.9 eV. Counting unstable charges too, 27 of 424 states fell by over 0.1 eV. This record's values include no such further random structures.", "At a charge of +3 and +2, the stage with random starts replaced the search's earlier state, for a gain of under 0.5 eV. That earlier state didn't go on to any larger supercell or hybrid, where it could be the lower. ", "To scale any error here, 0.1 eV is 4.2% of this crystal's gap in HSE06. The tests and other runs of ours that the methods' notes cite mostly used earlier builds of the programs."], "on r²SCAN": ["Aligned by the mean electrostatic potential, HSE06's valence-band top lies 0.28 eV below r²SCAN's, and its conduction-band bottom 0.06 eV above r²SCAN's, whose gap is 2.06 eV with the supercell's settings. Unless it is said below, a deep level stays put while those edges move, so its depth changes by that edge's shift.", "With r²SCAN, VASP also relaxed the states that are stable or nearly so in a larger supercell, of 96 atoms whose images lie 13.7 Å apart, and corrected them likewise. That changed their energies by +0.01 eV at +4, +0.16 eV at +3, −0.14 eV at +1, −0.07 eV at 0, −0.03 eV at −1, −0.04 eV at −1 with the hole trapped and −0.04 eV at −2. One more state was run in that cell, but at a charge of +2, a carrier that was held in the first cell didn't stay localised there by our test, which can be too strict, so its energy is less sure. The results include those changes, while the structures and the relaxation that follows a capture are the first cell's. Any other charge takes the change of the nearest one that was repeated without a trapped carrier. Counting from the valence-band top, the first cell alone gave (+1/0) at 0.09 eV; (0/−1) at 0.67 eV; (−1/−2) at 1.27 eV.", "At a charge of −2, it has 3 Al at 2.08 Å and 1 In at 2.22 Å, where P had 3 Al at 2.38 Å and 1 In at 2.52 Å. At a charge of −1, with one unpaired electron and 58% of the atoms' spin on one B and one In, it has 3 Al at 2.12 to 2.15 Å and 1 In at 2.35 Å, where P had 3 Al at 2.38 Å and 1 In at 2.52 Å. At a charge of 0, with two unpaired electrons and 43% of the atoms' spin on one B, it has 3 Al at 2.17 to 2.24 Å and 1 In at 2.39 Å, where P had 3 Al at 2.38 Å and 1 In at 2.52 Å. At a charge of +1, with three unpaired electrons and 44% of the atoms' spin on one B, it has 3 Al at 2.32 Å and 1 In at 2.45 Å, where P had 3 Al at 2.38 Å and 1 In at 2.52 Å.", "At a charge of +4 it or the atoms near it can rearrange, but the best such structure that was found misses being stable by 0.39 eV where it comes nearest: it has 3 P at 2.06 to 2.18 Å and 1 Al at 2.32 Å, where P had 3 Al at 2.38 Å and 1 In at 2.52 Å (of which 1 In is now 5.00 Å away and 2 Al are now 2.91 to 3.25 Å away), and lies 2.1 Å off the site.", "These energies put the crystal 12 meV per atom above its competing phases of other formulas, which is within the functional's error, so it is taken as level with them, which narrows the chemical potentials' range or fixes them.", "At a charge of −2 the defect can capture a hole from the valence-band top, which frees 1.27 eV. The atoms then move, by 1.9 amu^½ Å in mass-weighted distance, and give 0.27 eV to phonons, so the emission peaks at 0.99 eV. Of that relaxation, 0.05 eV is the correction for the cell's size, mostly for the ions' polarisation beyond it. The motion and its forces are only those within the cell. By the forces that set off that motion, the phonons' mean energy is 42 meV, and so the Huang–Rhys factor is 6.5. That makes the band 0.25 eV wide at half its height in the cold, and 0.31 eV at 300 K. The two states' parabolas cross 0.90 eV up, which is the classical barrier to capture without light. Any error in HSE06's gap passes into these energies. Stiff modes rule the phonons' mean energy, so the Huang–Rhys factor is a lower bound. In our tests of an earlier version of this method in GaN, emission peaks were 0.15 to 0.9 eV too low, or 4 to 26% of its gap.", "The spin isn't settled, since in the first supercell, with no unpaired electrons the charge of 0 lies only about 0.12 eV higher than with two.", "At a charge of +3 and +2, where it isn't stable, the last carriers may be the band's own, which only so small a cell holds near the defect. The size correction reaches 1.8 eV in the first supercell, so the energy at a charge of +4 is less sure. The level (+1/0) lies inside r²SCAN's own valence band, and would leave the gap if it moved with that edge to HSE06's. HSE06 often makes so wide a gap too narrow, by a few tenths of an eV or, in the widest, by over 2 eV, so levels may lie further from one edge or both than is given, and one just inside the true gap may be missed. The edges' error also passes into the formation energies of charged states, and of those with a shallow or localised carrier.", "The chemical potentials rest on energies at 0 K in r²SCAN, by our DFT code, of the elements, the host and any competing phases, each relaxed within its symmetry and searched for lower magnetic states in small cells. Those phases were picked from lists of known and predicted crystals by earlier calculations and learned potentials' estimates, so one may have been missed. Unmeasured cells that seem to be only the host with a little of the guest weren't counted."], "on HSE06": ["Our DFT code then relaxed the perfect cell and ten of the defect's structures in HSE06, on the same lattice. The perfect cell's atoms moved by up to 0.01 Å, which gained 0.00 eV, and the defect's structures were given the same moves beforehand. The valence-band top and the gap of 2.40 eV are HSE06's by our DFT code for the crystal's own cell, whose atoms were relaxed likewise, but on a k-mesh and with its symmetry kept. That hardly changed the gap.", "At each structure's end our DFT code searched for a lower electronic state, with the net spin free. The atoms were held in that search, so it can miss a state that is lower only once they have moved. For the states that count it found none more than 0.03 eV lower.", "With r²SCAN, VASP also relaxed the states that are stable or nearly so in a larger supercell, of 96 atoms whose images lie 13.7 Å apart, and corrected them likewise. That changed their energies by +0.01 eV at +4, +0.16 eV at +3, −0.14 eV at +1, −0.07 eV at 0, −0.03 eV at −1 and −0.04 eV at −2. One more state was run in that cell, but at a charge of +2, a carrier that was held in the first cell didn't stay localised there by our test, which can be too strict, so its energy is less sure. HSE06 wasn't run in that cell, and its energies at those charges are given the same changes. Any other charge takes the change of the nearest one that was repeated without a trapped carrier. Where its own hole is spread and not trapped, that state takes the change of the one without it.", "As the Fermi level rises through the gap, the defect's charge goes from +1 to 0, then −1, then −2. (+1/0) lies 0.06 eV above the valence-band top and 2.34 eV below the conduction-band bottom. (0/−1) lies 0.61 eV above the valence-band top and 1.79 eV below the conduction-band bottom. (−1/−2) lies 1.16 eV above the valence-band top and 1.24 eV below the conduction-band bottom.", "Counting from the valence-band top, the study from r²SCAN's energies, in the same gap, has (+1/0) at 0.16 eV; (0/−1) at 0.71 eV; (−1/−2) at 1.27 eV.", "At a charge of −2, it has 3 Al at 2.08 Å and 1 In at 2.22 Å, where P had 3 Al at 2.38 Å and 1 In at 2.52 Å. At a charge of −1, with one unpaired electron and 50% of the atoms' spin on one B and one In, it has 3 Al at 2.12 to 2.16 Å and 1 In at 2.35 Å, where P had 3 Al at 2.38 Å and 1 In at 2.52 Å. At a charge of 0, with two unpaired electrons and 36% of the atoms' spin on one B, it has 3 Al at 2.18 to 2.25 Å and 1 In at 2.40 Å, where P had 3 Al at 2.38 Å and 1 In at 2.52 Å. At a charge of +1, with three unpaired electrons and 37% of the atoms' spin on one B, it has 3 Al at 2.33 Å and 1 In at 2.45 Å, where P had 3 Al at 2.38 Å and 1 In at 2.52 Å.", "At a charge of +4 it can rearrange, but the best such structure that was found misses being stable by 0.07 eV where it comes nearest: it has 3 P at 2.03 to 2.21 Å and 1 Al at 2.23 Å, where P had 3 Al at 2.38 Å and 1 In at 2.52 Å (of which 1 In is now 4.96 Å away and 2 Al are now 2.95 to 3.34 Å away), and lies 2.1 Å off the site.", "The defect's own relaxation in HSE06 gained 0.04 eV at +4, 0.01 eV at +3, 0.28 eV at +2, 0.01 eV at +1, 0.01 eV at 0, 0.01 eV at −1 and 0.00 eV at −2.", "At a charge of −1 the defect can capture an electron from the conduction-band bottom, which frees 1.24 eV. The atoms then move, by 1.9 amu^½ Å in mass-weighted distance, and give 0.30 eV to phonons, so the emission peaks at 0.94 eV. Of that relaxation, 0.06 eV is the correction for the cell's size, mostly for the ions' polarisation beyond it. The motion and its forces are only those within the cell. By the forces that set off that motion, the phonons' mean energy is 42 meV, and so the Huang–Rhys factor is 7.3. That makes the band 0.26 eV wide at half its height in the cold, and 0.32 eV at 300 K. The two states' parabolas cross 0.73 eV up, which is the classical barrier to capture without light. Any error in HSE06's gap passes into these energies. Stiff modes rule the phonons' mean energy, so the Huang–Rhys factor is a lower bound. This hybrid's light, as it's calculated here, wasn't checked against measurement.", "The level (+1/0) lies so near the valence-band top that the charge +1 may not be stable. HSE06 often makes so wide a gap too narrow, by a few tenths of an eV or, in the widest, by over 2 eV, so levels may lie further from one edge or both than is given, and one just inside the true gap may be missed."], "on DD-RSH-CAM": ["Our DFT code then relaxed the perfect cell and ten of the defect's structures in DD-RSH-CAM, on the same lattice. The perfect cell's atoms hardly moved. The valence-band top and the gap of 2.55 eV are DD-RSH-CAM's by our DFT code for the crystal's own cell, whose atoms were relaxed likewise, but on a k-mesh and with its symmetry kept. That hardly changed the gap. DD-RSH-CAM's share of exact exchange falls from 100% at short range to 13% at long range, which is the inverse of the crystal's electronic permittivity, and is half way between at 0.4 Å.", "At each structure's end our DFT code searched for a lower electronic state, with the net spin free. The atoms were held in that search, so it can miss a state that is lower only once they have moved. For the states that count it found none more than 0.03 eV lower.", "With r²SCAN, VASP also relaxed the states that are stable or nearly so in a larger supercell, of 96 atoms whose images lie 13.7 Å apart, and corrected them likewise. That changed their energies by +0.01 eV at +4, +0.16 eV at +3, −0.14 eV at +1, −0.07 eV at 0, −0.03 eV at −1 and −0.04 eV at −2. One more state was run in that cell, but at a charge of +2, a carrier that was held in the first cell didn't stay localised there by our test, which can be too strict, so its energy is less sure. DD-RSH-CAM wasn't run in that cell, and its energies at those charges are given the same changes. Any other charge takes the change of the nearest one that was repeated without a trapped carrier. Where its own hole is spread and not trapped, that state takes the change of the one without it.", "As the Fermi level rises through the gap, the defect's charge goes from +4 to +1, then 0, then −1, then −2. (+4/+1) lies 0.06 eV above the valence-band top and 2.49 eV below the conduction-band bottom. It takes more than one electron at once (negative U), and there the charge +3 lies 0.18 eV higher and +2 lies 0.30 eV higher. (+1/0) lies 0.17 eV above the valence-band top and 2.38 eV below the conduction-band bottom. (0/−1) lies 0.72 eV above the valence-band top and 1.83 eV below the conduction-band bottom. (−1/−2) lies 1.28 eV above the valence-band top and 1.26 eV below the conduction-band bottom.", "Counting from the valence-band top, the study from r²SCAN's energies, in HSE06's gap of 2.4 eV, has (+1/0) at 0.16 eV; (0/−1) at 0.71 eV; (−1/−2) at 1.27 eV. That puts (+1/0) 2.25 eV, (0/−1) 1.70 eV and (−1/−2) 1.13 eV below HSE06's conduction-band bottom.", "At a charge of −2, it has 3 Al at 2.08 Å and 1 In at 2.23 Å, where P had 3 Al at 2.38 Å and 1 In at 2.52 Å. At a charge of −1, with one unpaired electron and 50% of the atoms' spin on one B and one In, it has 3 Al at 2.12 to 2.15 Å and 1 In at 2.36 Å, where P had 3 Al at 2.38 Å and 1 In at 2.52 Å. At a charge of 0, with two unpaired electrons and 35% of the atoms' spin on one B, it has 3 Al at 2.18 to 2.25 Å and 1 In at 2.41 Å, where P had 3 Al at 2.38 Å and 1 In at 2.52 Å. At a charge of +1, with three unpaired electrons and 37% of the atoms' spin on one B, it has 3 Al at 2.33 Å and 1 In at 2.46 Å, where P had 3 Al at 2.38 Å and 1 In at 2.52 Å. At a charge of +4, it has 3 P at 2.04 to 2.21 Å and 1 Al at 2.24 Å, where P had 3 Al at 2.38 Å and 1 In at 2.52 Å (of which 1 In is now 4.93 Å away and 2 Al are now 2.96 to 3.32 Å away), and lies 2.0 Å off the site.", "At a charge of +2 it can rearrange, but the best such structure that was found misses being stable by 0.30 eV where it comes nearest: it has 2 Al at 2.16 Å, where P had 3 Al at 2.38 Å and 1 In at 2.52 Å (of which 1 In is now 3.21 Å away and 1 Al is now 3.58 Å away), and lies 0.8 Å off the site.", "The defect's own relaxation in DD-RSH-CAM gained 0.04 eV at +4, 0.01 eV at +3, 0.27 eV at +2, 0.01 eV at +1, 0.01 eV at 0, 0.01 eV at −1 and 0.00 eV at −2.", "At a charge of −2 the defect can capture a hole from the valence-band top, which frees 1.28 eV. The atoms then move, by 1.8 amu^½ Å in mass-weighted distance, and give 0.28 eV to phonons, so the emission peaks at 1.01 eV. Of that relaxation, 0.05 eV is the correction for the cell's size, mostly for the ions' polarisation beyond it. The motion and its forces are only those within the cell. By the forces that set off that motion, the phonons' mean energy is 44 meV, and so the Huang–Rhys factor is 6.3. That makes the band 0.26 eV wide at half its height in the cold, and 0.31 eV at 300 K. The two states' parabolas cross 0.91 eV up, which is the classical barrier to capture without light. Any error in DD-RSH-CAM's gap passes into these energies. Stiff modes rule the phonons' mean energy, so the Huang–Rhys factor is a lower bound. This hybrid's light, as it's calculated here, wasn't checked against measurement.", "That near the valence-band top, and at so high a charge, (+4/+1) may not lie in the gap at all, given the error of the correction for the cell's size.", "No charge more positive than +4 was calculated, though it may reach one, so a level may be missing, and the formation energy too high.", "At a charge of +4 it has moved so far that it is really an interstitial beside a vacancy."]}, "run_times": ["HSE06 single point, with a search for lower states, in our DFT code, 2 runs (48 atoms): 50 to 54 s each on 8 vCPUs (AMD EPYC, Intel Xeon).", "HSE06 relaxation, with a search for lower states, in our DFT code, 11 runs (48 atoms): 34 to 576 s each on 8 vCPUs (AMD EPYC, Intel Xeon).", "HSE06 band edges of the host in our DFT code, 2 runs (8 atoms): 5 to 9 s each on 16 vCPUs (AMD EPYC).", "HSE06 relaxation of the host's own cell in our DFT code (8 atoms): 13 s on 8 vCPUs (AMD EPYC).", "DD-RSH-CAM single point, with a search for lower states, in our DFT code, 2 runs (48 atoms): 67 to 163 s each on 8 vCPUs (AMD EPYC, Intel Xeon).", "DD-RSH-CAM relaxation, with a search for lower states, in our DFT code, 12 runs (48 atoms): 33 to 1,079 s each on 8 vCPUs (AMD EPYC, Intel Xeon).", "DD-RSH-CAM band edges of the host in our DFT code, 2 runs (8 atoms): 6 to 10 s each on 16 vCPUs (AMD EPYC).", "DD-RSH-CAM relaxation of the host's own cell in our DFT code (8 atoms): 36 s on 8 vCPUs (Intel Xeon).", "HSE06 single point of a reference in our DFT code, 2 runs (4 to 12 atoms): 9 to 18 s each on 8 vCPUs (AMD EPYC).", "r²SCAN single point, with a search for lower states, in our DFT code, 5 runs (48 atoms): 22 to 69 s each on 8 vCPUs (AMD EPYC, Intel Xeon).", "r²SCAN single point of a reference in our DFT code, 2 runs (4 to 12 atoms): 3 to 5 s each on 8 vCPUs (AMD EPYC).", "G₀W₀ of the host in our DFT code (8 atoms): 8 s on 16 vCPUs (Intel Xeon).", "G₀W₀ of a doped supercell in our DFT code (48 atoms): 27 s on 16 vCPUs (AMD EPYC)."]}